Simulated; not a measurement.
{"formula": "K3TeI7", "space_group": "Cm", "property": "electric field gradients and quadrupole couplings", "method": {"name": "r²SCAN+rVV10", "program": "dft", "known_error": "In our tests on 74 crystals, 83 quadrupole couplings of various elements lay typically 10% from the measured ones, and within 25% four times in five, though small ones can be far off."}, "notes": ["The gradients are for atoms at rest. Vzz is the tensor's principal value of largest size. A coupling is the size of eQVzz/h, for the isotope's tabulated quadrupole moment Q (Stone, IAEA, INDC(NDS)-0833, 2021). A site's number counts its element's sites in the structure's order.", "Spin–orbit coupling is left out, which can move the gradients at and beside Te and I. In our tests it moved some heavy elements' by next to nothing, and Bi's in Bi₂Se₃ by over half.", "The remaining notes are on the crystal's structure and ground state.", "The gap of a halide in r²SCAN+rVV10 is typically 25 to 35% too narrow, by our tests.", "With spin–orbit coupling a gap in r²SCAN+rVV10 is usually too narrow, so it needn't be nearer the real one than the gap without."], "caution": "Some of these results are doubtful; see the notes after them.", "structure": {"cell": {"a": 9.963, "b": 11.518, "c": 8.519, "beta": 102.5}, "sites": [["K", "2a", 0, 0, 0], ["K", "4b", 0.029, 0.2771, 0.452], ["Te", "2a", 0.5468, 0, 0.955], ["I", "2a", 0.1275, 0, 0.4086], ["I", "2a", 0.3691, 0, 0.1807], ["I", "2a", 0.723, 0, 0.6719], ["I", "4b", 0.2236, 0.3203, 0.154], ["I", "4b", 0.383, 0.1909, 0.7841]], "relaxed_in": "r²SCAN+rVV10", "starting_structure": "a calculated one from the Alexandria database"}, "values": {"sites": {"K1": {"Vzz_1e21_V_per_m2": -1.86, "asymmetry": 0.12, "isotope": "39K", "quadrupole_coupling_size_MHz": 2.71, "highest_NQR_line_MHz": 1.36}, "K2": {"Vzz_1e21_V_per_m2": 1.13, "asymmetry": 0.99, "isotope": "39K", "quadrupole_coupling_size_MHz": 1.65, "highest_NQR_line_MHz": 0.95}, "Te": {"Vzz_1e21_V_per_m2": -16.3, "asymmetry": 0.07}, "I1": {"Vzz_1e21_V_per_m2": 21.4, "asymmetry": 0.38, "Vzz_axis": "towards a neighbouring I", "isotope": "127I", "quadrupole_coupling_size_MHz": 356, "highest_NQR_line_MHz": 104}, "I2": {"Vzz_1e21_V_per_m2": 88.4, "asymmetry": 0.05, "Vzz_axis": "towards a neighbouring Te", "isotope": "127I", "quadrupole_coupling_size_MHz": 1470, "highest_NQR_line_MHz": 441}, "I3": {"Vzz_1e21_V_per_m2": 26.5, "asymmetry": 0.05, "Vzz_axis": "towards a neighbouring Te", "isotope": "127I", "quadrupole_coupling_size_MHz": 442, "highest_NQR_line_MHz": 132}, "I4": {"Vzz_1e21_V_per_m2": 55.7, "asymmetry": 0.21, "Vzz_axis": "towards a neighbouring Te", "isotope": "127I", "quadrupole_coupling_size_MHz": 926, "highest_NQR_line_MHz": 275}, "I5": {"Vzz_1e21_V_per_m2": 68.1, "asymmetry": 0.05, "Vzz_axis": "towards a neighbouring Te", "isotope": "127I", "quadrupole_coupling_size_MHz": 1133, "highest_NQR_line_MHz": 340}}}, "ground_state": {"method": "r²SCAN+rVV10", "program": "dft", "energy_above_hull_meV_per_atom": 72, "magnetic_order": "none"}, "notes_on_the_results": {"notes": ["By Löwdin's projections, I2's p orbital along the axis of Vzz holds 1.33 electrons, and the two across it 1.94 each on average; I4's p orbital along the axis of Vzz holds 1.54 electrons, and the two across it 1.94 each on average; I5's p orbital along the axis of Vzz holds 1.46 electrons, and the two across it 1.94 each on average. These counts move charge from anions to cations, so they compare only between sites with like neighbours, and to about 0.03 electron. In our tests such counts followed large changes of a gradient, but not always those of about 10%.", "Where the asymmetry is near 1, Vzz's sign and axis say little.", "The remaining notes are on the crystal's structure and ground state.", "The crystal's relaxation moved far from the starting structure."]}, "run_times": {"this_property": ["r²SCAN+rVV10 single point with electric field gradients (11 atoms, 100 k-points): 22 s on 16 vCPUs (Intel Xeon).", "r²SCAN+rVV10 single point (11 atoms, 100 k-points): 52 s on 16 vCPUs (Intel Xeon).", "Together these used 20 vCPU-minutes."]}}